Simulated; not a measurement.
{"material": "Hg₀.₅Cd₀.₅S₀.₈₁₂₅Te₀.₁₈₇₅/InAs on InAs(110)", "family": "junctions between semiconductors of different families", "design": {"substrate": "InAs", "face": "110", "first": "Hg0.5Cd0.5S0.8125Te0.1875", "second": "InAs"}, "junction": "Hg₀.₅Cd₀.₅S₀.₈₁₂₅Te₀.₁₈₇₅/InAs on InAs(110)", "substrate": "InAs", "face": "110", "method": "VASP. Each layer is strained to the substrate's lattice and relaxed in r²SCAN+rVV10. Its band edges are HSE06's, plus the shift that spin–orbit coupling gives the valence edge in r²SCAN. A superlattice of the two, relaxed in r²SCAN, lines them up. An alloy's conduction edge is the centre of its lowest unfolded valley. Its valence edge comes from the centre of its cell's three top levels, split again by the standard three-band formula, with its parents' calculated splitting under this strain and the cell's own strength of spin–orbit coupling.", "check_against_measurements": {"summary": "Against 14 measured junctions between families, the barrier for holes missed by 0.38 eV on average and by up to 0.75. Ten have germanium or its tin alloy as one side, six of them from one laboratory, and all ten steps came out too large in size. Only two join a III–V to a II–VI, and both came out about 0.2 eV too small. The other two, with silicon and copper chloride, came out 0.6 eV too small, and silicon-rich layers were left out of these rules after that was seen. Ten were measured on (001), where the offset depends on the interface's make-up, and all were calculated on (110). Barriers for electrons missed by 0.34 on average, their changes were no better than predicting none, and the gaps weren't scored.", "properties": {"barrier for holes": {"bar": "missed, with values 0.38 eV off on average against a bar of 0.34, though its error in a change is 0.17 where predicting no change has 0.49", "least_change_taken_as_resolved": "0.65 eV"}}, "failed": {"barrier for electrons": "an error in a change of 0.34 eV, against a bar of 0.17 and 0.33 for predicting no change"}}, "limits": "The atoms are at rest and the interfaces abrupt. Each layer is taken as coherent and uniform, whether or not it could be grown so. This method's gaps are mostly too small, by up to about 0.3 eV in cubic III–V compounds, 0.5 in cubic II–VI ones and 0.9 in ZnO, so it can close a narrow gap that is really open. Real interfaces between families mix and dope each other, which is left out. Against the centre of the top levels in cells of 256 atoms, in r²SCAN without spin–orbit coupling, an alloy's valence edge was mostly within 0.04 eV, but up to 0.12 too low in alloys of very unlike anions, whose highest, partly localised level lay up to 0.18 above it. The small cell also mixes the valleys, so the conduction edge can lie 0.3 eV above the cell's lowest level, and is then uncertain by about 0.1.", "definition": "A barrier is the step in energy that a carrier meets in passing from the first layer into the second, as the mean of the superlattice's two interfaces. For electrons it is the second layer's conduction edge less the first's, and for holes the first layer's valence edge less the second's.", "barriers_eV": {"HSE06": {"electrons": 0.07, "holes": -0.476}, "HSE06 with spin–orbit coupling": {"electrons": 0.07, "holes": -0.524}}, "alignment_as_calculated": "of type II, with electrons in the first layer and holes in the second, whose edges lie 0.23 eV apart (within the method's error of touching), though its smaller barrier is near enough to zero for the method's error to change the type", "first_layer": {"material": "Hg0.5Cd0.5S0.8125Te0.1875", "cell": "one special quasirandom structure of 32 atoms", "unstrained_a_by_Vegards_law_A": 6.007, "mean_strain_in_plane_percent": 1.32, "strain_along_growth_axis_percent": -1.51, "mean_tensile_stress_in_plane_GPa": 1.1, "mean_bond_lengths_A": {"Cd–S": 2.563, "Cd–Te": 2.794, "Hg–S": 2.589, "Hg–Te": 2.782}, "band_gap_eV": {"HSE06": 0.813, "HSE06 with spin–orbit coupling": 0.754}, "HSE06_valleys_above_conduction_edge_eV": {"Γ": [0.0], "L": [1.77, 1.76, 1.94, 1.94], "X": [2.91, 2.92, 2.83], "Δ": [2.95, 2.99, 2.87]}, "splitting_of_top_two_valence_bands_from_its_parents_under_this_strain_eV": 0.068, "small_cells_own_highest_level_above_the_valence_edge_eV": 0.044, "structure_before_relaxing": {"cell_A": [[8.607, 0.0, 0.0], [0.0, 12.172, 0.0], [0.0, 0.0, 8.429]], "symbols": ["Hg", "S", "Hg", "S", "Cd", "Te", "Hg", "S", "Hg", "S", "Hg", "S", "Hg", "S", "Cd", "S", "Cd", "S", "Hg", "Te", "Cd", "S", "Cd", "S", "Hg", "S", "Cd", "Te", "Cd", "S", "Cd", "S"], "positions_A": [[0.0, 0.0, 1.054], [0.0, 1.522, 3.161], [2.152, 3.043, 3.161], [2.152, 4.564, 1.054], [0.0, 0.0, 5.268], [0.0, 1.522, 7.375], [2.152, 3.043, 7.375], [2.152, 4.564, 5.268], [0.0, 6.086, 1.054], [0.0, 7.608, 3.161], [2.152, 9.129, 3.161], [2.152, 10.65, 1.054], [0.0, 6.086, 5.268], [0.0, 7.608, 7.375], [2.152, 9.129, 7.375], [2.152, 10.65, 5.268], [4.303, 0.0, 1.054], [4.303, 1.522, 3.161], [6.455, 3.043, 3.161], [6.455, 4.564, 1.054], [4.303, 0.0, 5.268], [4.303, 1.522, 7.375], [6.455, 3.043, 7.375], [6.455, 4.564, 5.268], [4.303, 6.086, 1.054], [4.303, 7.608, 3.161], [6.455, 9.129, 3.161], [6.455, 10.65, 1.054], [4.303, 6.086, 5.268], [4.303, 7.608, 7.375], [6.455, 9.129, 7.375], [6.455, 10.65, 5.268]]}, "structure_after_relaxing": {"cell_A": [[8.607, 0.0, 0.0], [0.0, 12.172, 0.0], [0.0, 0.0, 8.367]], "symbols": ["Hg", "S", "Hg", "S", "Cd", "Te", "Hg", "S", "Hg", "S", "Hg", "S", "Hg", "S", "Cd", "S", "Cd", "S", "Hg", "Te", "Cd", "S", "Cd", "S", "Hg", "S", "Cd", "Te", "Cd", "S", "Cd", "S"], "positions_A": [[0.099, -0.042, 1.159], [0.075, 1.512, 3.219], [2.158, 3.059, 3.167], [2.202, 4.655, 1.108], [0.006, -0.238, 5.098], [0.029, 1.55, 7.25], [2.242, 3.227, 7.348], [2.184, 4.648, 5.204], [0.138, 6.213, 1.042], [0.055, 7.638, 3.205], [2.176, 9.134, 3.151], [2.197, 10.626, 1.049], [-0.001, 6.002, 5.241], [0.058, 7.655, 7.261], [2.158, 9.143, 7.309], [2.191, 10.64, 5.236], [4.139, 0.142, 1.046], [4.254, 1.517, 3.202], [6.483, 2.851, 3.217], [6.459, 4.61, 1.05], [4.295, -0.069, 5.229], [4.224, 1.523, 7.261], [6.263, 3.015, 7.133], [6.417, 4.625, 5.174], [4.233, 6.272, 1.059], [4.269, 7.639, 3.224], [6.462, 8.934, 3.284], [6.382, 10.618, 1.073], [4.294, 6.065, 5.224], [4.257, 7.649, 7.248], [6.464, 8.974, 7.187], [6.423, 10.62, 5.214]]}}, "second_layer": {"material": "InAs", "cell": "four atoms", "unstrained_a_by_Vegards_law_A": 6.086, "mean_strain_in_plane_percent": 0.0, "strain_along_growth_axis_percent": -0.0, "mean_tensile_stress_in_plane_GPa": -0.0, "mean_bond_lengths_A": {"In–As": 2.635}, "band_gap_eV": {"HSE06": 0.407, "HSE06 with spin–orbit coupling": 0.3}, "HSE06_valleys_above_conduction_edge_eV": {"Γ": [-0.0], "L": [1.19, 1.19, 1.19, 1.19], "X": [1.74, 1.74, 1.74], "Δ": [1.8, 1.8, 1.8]}, "r2SCAN_splitting_of_top_two_valence_bands_eV": 0.0, "structure_before_relaxing": {"cell_A": [[4.303, 0.0, 0.0], [0.0, 6.086, 0.0], [0.0, 0.0, 4.303]], "symbols": ["In", "As", "In", "As"], "positions_A": [[0.0, 0.0, 1.076], [0.0, 1.522, 3.228], [2.152, 3.043, 3.228], [2.152, 4.564, 1.076]]}, "structure_after_relaxing": {"cell_A": [[4.303, 0.0, 0.0], [0.0, 6.086, 0.0], [0.0, 0.0, 4.303]], "symbols": ["In", "As", "In", "As"], "positions_A": [[0.0, 0.0, 1.076], [0.0, 1.522, 3.228], [2.152, 3.043, 3.228], [2.152, 4.564, 1.076]]}}, "superlattice_before_relaxing": {"cell_A": [[8.607, 0.0, 0.0], [0.0, 12.172, 0.0], [0.0, 0.0, 33.948]], "symbols": ["Hg", "S", "Hg", "S", "Cd", "Te", "Hg", "S", "Hg", "S", "Hg", "S", "Hg", "S", "Cd", "S", "Cd", "S", "Hg", "Te", "Cd", "S", "Cd", "S", "Hg", "S", "Cd", "Te", "Cd", "S", "Cd", "S", "Hg", "S", "Hg", "S", "Cd", "Te", "Hg", "S", "Hg", "S", "Hg", "S", "Hg", "S", "Cd", "S", "Cd", "S", "Hg", "Te", "Cd", "S", "Cd", "S", "Hg", "S", "Cd", "Te", "Cd", "S", "Cd", "S", "In", "As", "In", "As", "In", "As", "In", "As", "In", "As", "In", "As", "In", "As", "In", "As", "In", "As", "In", "As", "In", "As", "In", "As", "In", "As", "In", "As", "In", "As", "In", "As", "In", "As", "In", "As", "In", "As", "In", "As", "In", "As", "In", "As", "In", "As", "In", "As", "In", "As", "In", "As", "In", "As", "In", "As", "In", "As", "In", "As", "In", "As", "In", "As"], "positions_A": [[0.099, 12.13, 1.159], [0.075, 1.512, 3.219], [2.158, 3.059, 3.167], [2.202, 4.655, 1.108], [0.006, 11.934, 5.098], [0.029, 1.55, 7.25], [2.242, 3.227, 7.348], [2.184, 4.648, 5.204], [0.138, 6.213, 1.042], [0.055, 7.638, 3.205], [2.176, 9.134, 3.151], [2.197, 10.626, 1.049], [8.606, 6.002, 5.241], [0.058, 7.655, 7.261], [2.158, 9.143, 7.309], [2.191, 10.64, 5.236], [4.139, 0.142, 1.046], [4.254, 1.517, 3.202], [6.483, 2.851, 3.217], [6.459, 4.61, 1.05], [4.295, 12.103, 5.229], [4.224, 1.523, 7.261], [6.263, 3.015, 7.133], [6.417, 4.625, 5.174], [4.233, 6.272, 1.059], [4.269, 7.639, 3.224], [6.462, 8.934, 3.284], [6.382, 10.618, 1.073], [4.294, 6.065, 5.224], [4.257, 7.649, 7.248], [6.464, 8.974, 7.187], [6.423, 10.62, 5.214], [0.099, 12.13, 9.526], [0.075, 1.512, 11.586], [2.158, 3.059, 11.534], [2.202, 4.655, 9.475], [0.006, 11.934, 13.465], [0.029, 1.55, 15.617], [2.242, 3.227, 15.715], [2.184, 4.648, 13.57], [0.138, 6.213, 9.409], [0.055, 7.638, 11.572], [2.176, 9.134, 11.518], [2.197, 10.626, 9.416], [8.606, 6.002, 13.607], [0.058, 7.655, 15.628], [2.158, 9.143, 15.676], [2.191, 10.64, 13.603], [4.139, 0.142, 9.413], [4.254, 1.517, 11.569], [6.483, 2.851, 11.584], [6.459, 4.61, 9.417], [4.295, 12.103, 13.596], [4.224, 1.523, 15.628], [6.263, 3.015, 15.5], [6.417, 4.625, 13.541], [4.233, 6.272, 9.426], [4.269, 7.639, 11.59], [6.462, 8.934, 11.651], [6.382, 10.618, 9.44], [4.294, 6.065, 13.591], [4.257, 7.649, 15.615], [6.464, 8.974, 15.554], [6.423, 10.62, 13.581], [8.607, 0.0, 17.81], [8.607, 1.522, 19.961], [2.152, 3.043, 19.961], [2.152, 4.564, 17.81], [8.607, 0.0, 22.113], [8.607, 1.522, 24.265], [2.152, 3.043, 24.265], [2.152, 4.564, 22.113], [8.607, 0.0, 26.417], [8.607, 1.522, 28.568], [2.152, 3.043, 28.568], [2.152, 4.564, 26.417], [8.607, 0.0, 30.72], [8.607, 1.522, 32.872], [2.152, 3.043, 32.872], [2.152, 4.564, 30.72], [8.607, 6.086, 17.81], [8.607, 7.608, 19.961], [2.152, 9.129, 19.961], [2.152, 10.65, 17.81], [8.607, 6.086, 22.113], [8.607, 7.608, 24.265], [2.152, 9.129, 24.265], [2.152, 10.65, 22.113], [8.607, 6.086, 26.417], [8.607, 7.608, 28.568], [2.152, 9.129, 28.568], [2.152, 10.65, 26.417], [8.607, 6.086, 30.72], [8.607, 7.608, 32.872], [2.152, 9.129, 32.872], [2.152, 10.65, 30.72], [4.303, 0.0, 17.81], [4.303, 1.522, 19.961], [6.455, 3.043, 19.961], [6.455, 4.564, 17.81], [4.303, 0.0, 22.113], [4.303, 1.522, 24.265], [6.455, 3.043, 24.265], [6.455, 4.564, 22.113], [4.303, 0.0, 26.417], [4.303, 1.522, 28.568], [6.455, 3.043, 28.568], [6.455, 4.564, 26.417], [4.303, 0.0, 30.72], [4.303, 1.522, 32.872], [6.455, 3.043, 32.872], [6.455, 4.564, 30.72], [4.303, 6.086, 17.81], [4.303, 7.608, 19.961], [6.455, 9.129, 19.961], [6.455, 10.65, 17.81], [4.303, 6.086, 22.113], [4.303, 7.608, 24.265], [6.455, 9.129, 24.265], [6.455, 10.65, 22.113], [4.303, 6.086, 26.417], [4.303, 7.608, 28.568], [6.455, 9.129, 28.568], [6.455, 10.65, 26.417], [4.303, 6.086, 30.72], [4.303, 7.608, 32.872], [6.455, 9.129, 32.872], [6.455, 10.65, 30.72]]}, "superlattice_after_relaxing": {"cell_A": [[8.607, 0.0, 0.0], [0.0, 12.172, 0.0], [0.0, 0.0, 33.948]], "symbols": ["Hg", "S", "Hg", "S", "Cd", "Te", "Hg", "S", "Hg", "S", "Hg", "S", "Hg", "S", "Cd", "S", "Cd", "S", "Hg", "Te", "Cd", "S", "Cd", "S", "Hg", "S", "Cd", "Te", "Cd", "S", "Cd", "S", "Hg", "S", "Hg", "S", "Cd", "Te", "Hg", "S", "Hg", "S", "Hg", "S", "Hg", "S", "Cd", "S", "Cd", "S", "Hg", "Te", "Cd", "S", "Cd", "S", "Hg", "S", "Cd", "Te", "Cd", "S", "Cd", "S", "In", "As", "In", "As", "In", "As", "In", "As", "In", "As", "In", "As", "In", "As", "In", "As", "In", "As", "In", "As", "In", "As", "In", "As", "In", "As", "In", "As", "In", "As", "In", "As", "In", "As", "In", "As", "In", "As", "In", "As", "In", "As", "In", "As", "In", "As", "In", "As", "In", "As", "In", "As", "In", "As", "In", "As", "In", "As", "In", "As", "In", "As", "In", "As"], "positions_A": [[0.115, 12.328, 0.861], [0.079, 1.359, 3.191], [2.142, 2.929, 3.201], [2.159, 4.5, 1.101], [0.01, 11.788, 5.068], [0.023, 1.403, 7.229], [2.233, 3.087, 7.357], [2.185, 4.521, 5.217], [0.144, 6.216, 0.946], [0.051, 7.477, 3.24], [2.159, 8.963, 3.164], [2.14, 10.593, 1.091], [8.587, 5.855, 5.28], [0.054, 7.513, 7.296], [2.155, 8.998, 7.317], [2.193, 10.487, 5.238], [4.145, 0.058, 1.111], [4.245, 1.385, 3.295], [6.485, 2.667, 3.265], [6.47, 4.534, 1.173], [4.298, 11.952, 5.297], [4.225, 1.383, 7.311], [6.261, 2.886, 7.172], [6.404, 4.484, 5.202], [4.189, 6.207, 0.931], [4.27, 7.487, 3.204], [6.464, 8.776, 3.291], [6.468, 10.625, 1.173], [4.293, 5.952, 5.235], [4.26, 7.51, 7.276], [6.466, 8.845, 7.212], [6.424, 10.466, 5.224], [0.088, 12.002, 9.514], [0.072, 1.369, 11.593], [2.147, 2.94, 11.544], [2.197, 4.52, 9.478], [0.001, 11.81, 13.485], [-0.006, 1.492, 15.593], [2.268, 3.155, 15.837], [2.178, 4.501, 13.587], [0.13, 6.081, 9.444], [0.052, 7.499, 11.61], [2.16, 9.015, 11.514], [2.189, 10.493, 9.415], [8.587, 5.829, 13.608], [-0.013, 7.54, 15.646], [2.143, 9.008, 15.7], [2.184, 10.5, 13.611], [4.141, -0.002, 9.455], [4.239, 1.38, 11.603], [6.474, 2.703, 11.633], [6.458, 4.464, 9.464], [4.294, 11.971, 13.62], [4.289, 1.423, 15.646], [6.27, 3.071, 15.708], [6.393, 4.483, 13.584], [4.237, 6.134, 9.457], [4.258, 7.51, 11.621], [6.457, 8.796, 11.703], [6.38, 10.47, 9.479], [4.282, 5.937, 13.615], [4.309, 7.544, 15.667], [6.457, 9.044, 15.737], [6.419, 10.49, 13.619], [8.609, -0.049, 17.93], [8.603, 1.642, 19.946], [2.156, 3.157, 19.942], [2.181, 4.74, 17.841], [8.613, 0.144, 22.111], [8.614, 1.654, 24.26], [2.156, 3.174, 24.264], [2.149, 4.673, 22.103], [8.613, 0.117, 26.391], [8.601, 1.651, 28.528], [2.16, 3.15, 28.559], [2.157, 4.693, 26.418], [8.624, 0.126, 30.669], [8.668, 1.682, 32.774], [2.208, 3.197, 32.868], [2.163, 4.69, 30.706], [8.581, 6.171, 17.788], [8.605, 7.737, 19.917], [2.156, 9.262, 19.948], [2.168, 10.667, 17.746], [8.61, 6.205, 22.065], [8.613, 7.729, 24.223], [2.155, 9.257, 24.246], [2.149, 10.783, 22.101], [8.612, 6.214, 26.379], [8.602, 7.731, 28.538], [2.157, 9.236, 28.557], [2.157, 10.769, 26.409], [8.626, 6.208, 30.689], [8.663, 7.732, 32.827], [2.16, 9.3, 32.856], [2.163, 10.788, 30.694], [4.295, 0.041, 17.789], [4.309, 1.638, 19.893], [6.453, 3.184, 19.918], [6.433, 4.673, 17.76], [4.302, 0.131, 22.067], [4.302, 1.644, 24.233], [6.456, 3.161, 24.247], [6.462, 4.673, 22.094], [4.306, 0.124, 26.388], [4.319, 1.643, 28.546], [6.457, 3.187, 28.538], [6.458, 4.698, 26.386], [4.297, 0.152, 30.723], [4.266, 1.58, 32.922], [6.426, 3.042, 32.757], [6.458, 4.694, 30.704], [4.339, 6.226, 17.85], [4.307, 7.751, 19.98], [6.452, 9.269, 19.974], [6.432, 10.681, 17.781], [4.304, 6.184, 22.094], [4.303, 7.729, 24.232], [6.457, 9.247, 24.245], [6.463, 10.792, 22.116], [4.306, 6.217, 26.385], [4.319, 7.737, 28.534], [6.46, 9.272, 28.545], [6.458, 10.776, 26.39], [4.298, 6.212, 30.675], [4.26, 7.728, 32.817], [6.46, 9.147, 32.755], [6.455, 10.79, 30.7]]}, "run_times": ["r²SCAN+rVV10 relaxation of a strained layer in VASP, 2 runs (4 to 32 atoms): 54 to 2,585 s each on 16 vCPUs (AMD EPYC).", "r²SCAN and HSE06 levels of a strained layer in VASP, 2 runs (4 to 32 atoms): 94 to 2,303 s each on 16 vCPUs (AMD EPYC).", "r²SCAN levels of a strained layer, without and with spin–orbit coupling, in VASP, 2 runs (4 to 32 atoms): 46 to 765 s each on 16 vCPUs (AMD EPYC).", "r²SCAN relaxation of the superlattice in VASP (128 atoms): 4,037 s on 60 vCPUs (AMD EPYC)."]}